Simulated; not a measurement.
{"formula": "Sc3Pd2Ga7", "space_group": "Cmmm", "property": "plasma frequency and Fermi velocity", "method": {"name": "r²SCAN", "program": "The DFT code and BoltzTraP2 26.3.1", "known_error": "In our tests on 28 metals, its plasma frequencies missed the measured ones by 13% in the median and were mostly too high, most of all in the magnets Fe and FeSn, at 1.7 and 2.6 times the measured."}, "notes": ["BoltzTraP2 interpolated the bands from 440 irreducible k-points. The sums over the Fermi surface are at 300 K, without spin–orbit coupling. The plasma frequency is Drude's, unscreened. All electrons are taken to have one mean free path λ, which isn't calculated. Correlations that make electrons heavier are left out."], "structure": {"cell": {"a": 4.043, "b": 26.202, "c": 3.997}, "sites": [["Sc", "2a", 0, 0, 0], ["Sc", "4j", 0, 0.3156, 0.5], ["Pd", "4i", 0, 0.133, 0], ["Ga", "2c", 0.5, 0, 0.5], ["Ga", "4i", 0, 0.225, 0], ["Ga", "4i", 0, 0.4213, 0], ["Ga", "4j", 0, 0.0781, 0.5]], "relaxed_in": "r²SCAN", "starting_structure": "a calculated one from the Alexandria database"}, "values": {"plasma_frequency_eV": 4.25, "rms_fermi_velocity_1e5_m_per_s": 5.44, "resistivity_times_mean_free_path_1e-16_ohm_m2": 16.1, "lowest_plasma_frequency_eV": 2.58, "highest_plasma_frequency_eV": 5.04, "resistivity_times_mean_free_path_along_best_axis_1e-16_ohm_m2": 12.3, "resistivity_times_mean_free_path_along_worst_axis_1e-16_ohm_m2": 34.7}, "ground_state": {"method": "r²SCAN", "program": "dft", "energy_above_hull_meV_per_atom": 81, "magnetic_order": "none"}, "notes_on_the_results": {"notes": ["The plasma frequency is 5.04 eV along c, 4.71 along a and 2.58 along b, with a root mean square of 4.25. On their own k-mesh, these sums have 0.41 states per eV and atom at the Fermi level.", "The resistivity times λ is 12.3 × 10⁻¹⁶ Ω m² along c, 13.2 along a and 34.7 along b, with a harmonic mean of 16.1."]}, "run_times": {"this_property": ["r²SCAN single point with band energies, 5 runs (12 atoms, 196 k-points): from 9 s (bands at 189 k-points) to 49 s (bands at 440 k-points) on 16 vCPUs, summing to 2.2 min.", "BoltzTraP2, band interpolation and Boltzmann transport, 3 runs (12 atoms, 8 bands): from 4 s (80 irreducible k-points) to 5 s (440 irreducible k-points) on 4 vCPUs (AMD EPYC), summing to 14 s.", "Together these used 37 vCPU-minutes."]}}